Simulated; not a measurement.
{"formula": "Sc4Rh2PdAg", "space_group": "R-3m", "property": "relaxed structure and formation energy", "method": {"name": "r²SCAN", "program": "dft", "known_error": "On alloys and other crystals with few anions or none in our tests, it missed measured formation enthalpies by 0.05 eV per atom and volumes by 1.5% on average. Its competing phases and elements may have used any of our builds. Put on one zero, their energies agreed within 0.13 meV per atom in nine of ten, but about one magnetic run in fifty ended in another state."}, "notes": ["A learned potential took the relaxation's first steps, and DFT finished it. No distortion of lower symmetry was looked for, except any that an order of spins or orbitals brings, so the crystal may be unstable against one.", "The hull is built from a list of measured and predicted phases of these elements, in the same method. Most of those were relaxed by a learned potential and then loosely by DFT, which in a few left the potential's cell as it was.", "In our tests the cohesive energies of 22 transition metals missed by 0.4 eV per atom on average, and a compound carries its elements' errors in proportion.", "The states at the Fermi level are averaged over about 0.1 eV.", "A label such as Sc1 counts that element's sites, in the structure's order.", "Our list of phases has no other structure of this formula, so none was compared."], "structure": {"cell": {"a": 4.636, "c": 22.77}, "sites": [["Sc", "6c", 0, 0, 0.1228], ["Sc", "6c", 0, 0, 0.3731], ["Rh", "6c", 0, 0, 0.2503], ["Pd", "3a", 0, 0, 0], ["Ag", "3b", 0, 0, 0.5]], "relaxed_in": "r²SCAN", "before_relaxation": {"source": "a calculated one from the Alexandria database", "space_group": "R-3m", "cell": {"a": 4.671, "c": 22.816}, "sites": [["Sc", "6c", 0, 0, 0.1229], ["Sc", "6c", 0, 0, 0.373], ["Rh", "6c", 0, 0, 0.2501], ["Pd", "3a", 0, 0, 0], ["Ag", "3b", 0, 0, 0.5]]}}, "values": {"formation_energy_eV_per_atom": -0.8, "energy_above_hull_meV_per_atom": 31, "cohesive_energy_eV_per_atom": 5.05, "band_gap_eV": 0.0, "states_at_fermi_level_per_eV_per_atom": 0.57, "unenhanced_sommerfeld_coefficient_mJ_per_K2_per_mol_of_atoms": 1.34, "density_g_per_cm3": 7.05, "volume_Å3_per_atom": 17.66, "magnetic_order": "none", "dimensions_of_bonding": 3, "is_polar": false, "nearest_neighbours_Å": {"Sc–Pd": 2.8, "Sc–Rh": 2.8, "Sc–Ag": 2.86}, "neighbours": {"Sc1": "1 Pd at 2.80 Å, 4 Rh (3 at 2.83 and 1 at 2.90 Å), 3 Ag at 2.86 Å and 6 Sc (3 at 3.28 and 3 at 3.34 Å)", "Sc2": "4 Rh (1 at 2.80 and 3 at 2.85 Å), 3 Pd at 2.83 Å, 1 Ag at 2.89 Å and 6 Sc (3 at 3.23 and 3 at 3.28 Å)", "Rh": "8 Sc at 2.80 to 2.90 Å, 3 Pd at 3.28 Å and 3 Ag at 3.28 Å", "Pd": "8 Sc (2 at 2.80 and 6 at 2.83 Å) and 6 Rh at 3.28 Å", "Ag": "8 Sc (6 at 2.86 and 2 at 2.89 Å) and 6 Rh at 3.28 Å"}, "lowest_mixture_of_other_formulas": [{"formula": "Sc5Rh4Ag", "space_group": "P4/mmm", "share_of_atoms": 0.625, "formation_energy_eV_per_atom": -0.912, "structure_is_from": "OQMD"}, {"formula": "Sc3Pd2Ag", "space_group": "P4/mmm", "share_of_atoms": 0.375, "formation_energy_eV_per_atom": -0.695, "structure_is_by_analogy": true}], "energy_above_that_mixture_meV_per_atom": 31}, "notes_on_the_results": {"notes": ["The formation energy is relative to hcp Sc (ferromagnetic in r²SCAN, unlike the real metal; the moments lower that metal by about 40 meV per Sc atom), fcc Rh, fcc Pd (ferromagnetic in r²SCAN, unlike the real metal; the moments lower that metal by about 10 meV per Pd atom) and fcc Ag.", "No lower state came from starting with parallel or opposed spins."]}, "run_times": {"relaxation_and_ground_state": ["The learned potential PET-MAD, first guess at the structure, which DFT may not use (8 atoms): 10 s on 4 vCPUs (Intel Xeon).", "r²SCAN single point, 9 runs: from 8 s (8 atoms, 64 k-points, spin-polarised) to 25 s (16 atoms, 128 k-points, spin-polarised, light settings) on 4 vCPUs (AMD EPYC), summing to 2.4 min.", "r²SCAN single point, 2 runs (16 atoms, 128 k-points, spin-polarised, light settings): 16 to 18 s each on 16 vCPUs (AMD EPYC).", "r²SCAN relaxation (8 atoms, 256 k-points, 4 steps): 14 s on 4 vCPUs (AMD EPYC).", "r²SCAN single point with band energies (8 atoms, 392 k-points, bands at 154 k-points): 9 s on 16 vCPUs (AMD EPYC).", "Together these used 23 vCPU-minutes."]}}